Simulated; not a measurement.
{"formula": "Na2HgCdF6", "space_group": "P2_1/c", "property": "relaxed structure and formation energy", "method": {"name": "r²SCAN", "program": "dft", "known_error": "On oxides and halides in our tests, it missed measured formation enthalpies by 0.07 eV per atom and volumes by 1% on average. Its competing phases and elements may have used any of our builds. Put on one zero, their energies agreed within 0.13 meV per atom in nine of ten, but about one magnetic run in fifty ended in another state."}, "notes": ["A learned potential took the relaxation's first steps, and DFT finished it. No distortion of lower symmetry was looked for, except any that an order of spins or orbitals brings, so the crystal may be unstable against one.", "The values with spin–orbit coupling rest on a further run, with no atom moved. All the others leave it out.", "The hull is built from a list of measured and predicted phases of these elements, in the same method. Most of those were relaxed by a learned potential and then loosely by DFT, which in a few left the potential's cell as it was.", "A label such as F1 counts that element's sites, in the structure's order.", "The formation energy is relative to bcc Na, solid Hg, hcp Cd and F₂ molecules.", "Our list of phases has no other structure of this formula, so none was compared.", "The gap of a halide in r²SCAN is typically 25 to 35% too narrow, by our tests."], "structure": {"cell": {"a": 5.754, "b": 5.989, "c": 10.017, "beta": 123.9}, "sites": [["Na", "4e", 0.2218, 0.0523, 0.7275], ["Hg", "2a", 0, 0, 0], ["Cd", "2d", 0.5, 0, 0.5], ["F", "4e", 0.1231, 0.1719, 0.4546], ["F", "4e", 0.219, 0.699, 0.4006], ["F", "4e", 0.4009, 0.0956, 0.2595]], "relaxed_in": "r²SCAN", "before_relaxation": {"source": "a calculated one from the Alexandria database", "space_group": "P2_1/c", "cell": {"a": 5.885, "b": 6.069, "c": 10.272, "beta": 123.95}, "sites": [["Na", "4e", 0.2296, 0.0487, 0.7311], ["Hg", "2a", 0, 0, 0], ["Cd", "2d", 0.5, 0, 0.5], ["F", "4e", 0.1211, 0.1711, 0.4503], ["F", "4e", 0.2293, 0.6929, 0.408], ["F", "4e", 0.3955, 0.0925, 0.2593]]}}, "values": {"formation_energy_eV_per_atom": -2.382, "energy_above_hull_meV_per_atom": 31, "cohesive_energy_eV_per_atom": 3.28, "band_gap_eV": 2.58, "gap_is_direct": true, "least_direct_gap_eV": 2.58, "density_g_per_cm3": 5.48, "volume_Å3_per_atom": 14.33, "magnetic_order": "none", "formation_energy_with_spin_orbit_eV_per_atom": -2.375, "band_gap_with_spin_orbit_eV": 2.49, "least_direct_gap_with_spin_orbit_eV": 2.49, "dimensions_of_bonding": 3, "is_polar": false, "nearest_neighbours_Å": {"Cd–F": 2.21, "Hg–F": 2.22, "Na–F": 2.24}, "neighbours": {"Na": "7 F (6 at 2.24 to 2.58 and 1 at 3.11 Å) [1 more F at 3.41 Å]", "Hg": "6 F (2 at 2.22, 2 at 2.32 and 2 at 2.39 Å) [HgF₆ octahedron, angles 78 to 102°]", "Cd": "6 F (2 at 2.21, 2 at 2.22 and 2 at 2.25 Å) [CdF₆ octahedron, angles 84 to 96°]", "F1": "1 Cd at 2.21 Å, 1 Hg at 2.22 Å and 3 Na (1 at 2.24, 1 at 2.56 and 1 at 3.11 Å)", "F2": "1 Cd at 2.25 Å, 2 Na at 2.30 and 2.58 Å and 1 Hg at 2.32 Å", "F3": "1 Cd at 2.22 Å, 2 Na at 2.28 and 2.29 Å and 1 Hg at 2.39 Å"}, "shortest_distances_of_other_pairs_Å": {"Na–Hg": 3.28, "Na–Cd": 3.45, "Na–Na": 3.83}, "lowest_mixture_of_other_formulas": [{"formula": "NaF", "space_group": "Fm-3m", "share_of_atoms": 0.4, "formation_energy_eV_per_atom": -2.951, "structure_is_from": "the Materials Project"}, {"formula": "CdF2", "space_group": "Fm-3m", "share_of_atoms": 0.3, "formation_energy_eV_per_atom": -2.495, "structure_is_from": "the Materials Project"}, {"formula": "HgF2", "space_group": "Fm-3m", "share_of_atoms": 0.3, "formation_energy_eV_per_atom": -1.614, "structure_is_from": "the Materials Project"}], "energy_above_that_mixture_meV_per_atom": 31}, "notes_on_the_results": {"notes": ["Through its 7 F, Na shares a face with 1 Hg, edges with 3 Na, 1 Hg and 3 Cd, and corners with 4 Na, 2 Hg and 1 Cd. Through its 6 F, Hg shares faces with 2 Na, edges with 2 Na, and corners with 4 Na and 6 Cd. Through its 6 F, Cd shares edges with 6 Na, and corners with 2 Na and 6 Hg.", "No moments survive from a start with parallel spins.", "The band gap is direct, at Γ."]}, "run_times": {"relaxation_and_ground_state": ["The learned potential PET-MAD, first guess at the structure, which DFT may not use (20 atoms): 19 s on 4 vCPUs (Intel Xeon).", "r²SCAN single point, 2 runs (20 atoms): 7 s (24 k-points) and 19 s (36 k-points, spin-polarised) on 4 vCPUs (Intel Xeon).", "r²SCAN single point (20 atoms, 140 k-points): 10 s on 16 vCPUs (Intel Xeon).", "r²SCAN relaxation (20 atoms, 36 k-points, 6 steps): 29 s on 16 vCPUs (Intel Xeon).", "r²SCAN single point with band energies (20 atoms, 36 k-points, bands at 96 k-points): 9 s on 16 vCPUs (Intel Xeon).", "r²SCAN single point with band energies (20 atoms, 36 k-points, bands at 20 k-points): 22 s on 4 vCPUs (Intel Xeon).", "r²SCAN+SOC single point with band energies (20 atoms, 24 k-points, bands at 12 k-points): 22 s on 16 vCPUs (Intel Xeon).", "Together these used 23 vCPU-minutes."]}}